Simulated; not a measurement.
{"formula": "Ca4Pd2N", "space_group": "I4/mmm", "property": "relaxed structure and formation energy", "method": {"name": "r²SCAN", "program": "dft", "known_error": "On alloys and other crystals with few anions or none in our tests, it missed measured formation enthalpies by 0.05 eV per atom and volumes by 1.5% on average. Its competing phases and elements may have used any of our builds. Put on one zero, their energies agreed within 0.13 meV per atom in nine of ten, but about one magnetic run in fifty ended in another state."}, "notes": ["A learned potential took the relaxation's first steps, and DFT finished it. No distortion of lower symmetry was looked for, except any that an order of spins or orbitals brings, so the crystal may be unstable against one.", "The hull is built from a list of measured and predicted phases of these elements, in the same method. Most of those were relaxed by a learned potential and then loosely by DFT, which in a few left the potential's cell as it was.", "In our tests the cohesive energies of 22 transition metals missed by 0.4 eV per atom on average, and a compound carries its elements' errors in proportion.", "The states at the Fermi level are averaged over about 0.1 eV.", "A label such as Ca1 counts that element's sites, in the structure's order.", "The formation energy is relative to fcc Ca, fcc Pd (ferromagnetic in r²SCAN, unlike the real metal; the moments lower that metal by about 10 meV per Pd atom) and N₂ molecules.", "Our list of phases has no other structure of this formula, so none was compared."], "structure": {"cell": {"a": 4.715, "c": 14.677}, "sites": [["Ca", "4c", 0, 0.5, 0], ["Ca", "4e", 0, 0, 0.1661], ["Pd", "4e", 0, 0, 0.3631], ["N", "2a", 0, 0, 0]], "relaxed_in": "r²SCAN", "before_relaxation": {"source": "a calculated one from the Alexandria database", "space_group": "I4/mmm", "cell": {"a": 4.742, "c": 14.888}, "sites": [["Ca", "4c", 0, 0.5, 0], ["Ca", "4e", 0, 0, 0.1654], ["Pd", "4e", 0, 0, 0.3626], ["N", "2a", 0, 0, 0]]}}, "values": {"formation_energy_eV_per_atom": -0.66, "energy_above_hull_meV_per_atom": 108, "cohesive_energy_eV_per_atom": 3.71, "band_gap_eV": 0.0, "states_at_fermi_level_per_eV_per_atom": 0.48, "unenhanced_sommerfeld_coefficient_mJ_per_K2_per_mol_of_atoms": 1.12, "density_g_per_cm3": 3.94, "volume_Å3_per_atom": 23.31, "magnetic_order": "none", "dimensions_of_bonding": 3, "is_polar": false, "nearest_neighbours_Å": {"Ca–N": 2.36, "Ca–Pd": 2.89}, "neighbours": {"Ca1": "2 N at 2.36 Å (180° apart) and 4 Pd at 3.10 Å", "Ca2": "1 N at 2.44 Å and 5 Pd (1 at 2.89 and 4 at 3.36 Å)", "Pd": "9 Ca (1 at 2.89, 4 at 3.10 and 4 at 3.36 Å)", "N": "6 Ca (4 at 2.36 and 2 at 2.44 Å) [NCa₆ octahedron]"}, "shortest_distances_of_other_pairs_Å": {"Ca–Ca": 3.33}, "lowest_mixture_of_other_formulas": [{"formula": "CaPd", "space_group": "Cmcm", "share_of_atoms": 0.571, "formation_energy_eV_per_atom": -0.67, "structure_is_by_analogy": true}, {"formula": "Ca2N", "space_group": "R-3m", "share_of_atoms": 0.429, "formation_energy_eV_per_atom": -0.897, "structure_is_from": "the Materials Project"}], "energy_above_that_mixture_meV_per_atom": 108}, "notes_on_the_results": {"notes": ["No moments survive from a start with parallel spins."]}, "run_times": {"relaxation_and_ground_state": ["The learned potential PET-MAD, first guess at the structure, which DFT may not use (7 atoms): 13 s on 4 vCPUs (AMD EPYC).", "r²SCAN single point, 4 runs (7 atoms): from 6 s (243 k-points, light settings) to 13 s (576 k-points) on 4 vCPUs (AMD EPYC), summing to 37 s.", "r²SCAN relaxation (7 atoms, 243 k-points, 5 steps): 13 s on 4 vCPUs (AMD EPYC).", "r²SCAN single point with band energies (7 atoms, 288 k-points, bands at 128 k-points): 8 s on 4 vCPUs (AMD EPYC).", "Together these used 4.7 vCPU-minutes."]}}